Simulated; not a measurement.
{"material": "amorphous Ge₂₀In₈Se₇₂", "nominal_atomic_percent": {"Ge": 20.0, "In": 8.0, "Se": 72.0}, "how_its_cells_were_made": "A learned potential (a NEP) cooled 6 melts of about 100 atoms (starting temperature 1200 K) at 0.7 K/ps, under 0.3 GPa, and another, PET-MAD, annealed them. VASP, in r²SCAN+rVV10 without spin, then relaxed each glass's atoms and volume at 0 K. The melts were cooled under a load, which was chosen to bring six trial glasses near their measured densities. So fast a quench leaves more disorder than a real glass has, and the composition may really crystallise or unmix.", "cells": 6, "density": {"method": "The volume that VASP's r²SCAN+rVV10 gave after the learned potential's quench.", "known_error": "It was about 4% under the measured density in 32 chalcogenide glasses and films.", "g_per_cm3": 4.43}, "thermal_conductivity": {"method": "Calculated by the harmonic theory of Allen and Feldman, in r²SCAN+rVV10 without spin, by our plane-wave PAW DFT code. That relaxed each cell's atoms again at its volume, to 0.003 eV/Å, and found its force constants by perturbation theory, at 300 eV and Γ. They were interpolated to 4×4×4 wavevectors, with the long-ranged forces of the Born charges. Those forces are left out in cell 5, where the filled and empty levels at that k-point, which may be a defect's, lie within 0.5 eV, and the levels there are smeared by 0.05 eV. A mode's diffusivity sums its couplings to the others by the heat flux, and we gave that sum's delta function a Gaussian's standard deviation of 0.39 to 0.4 meV, which is four spacings of the lower half of the modes. The modes have Bose–Einstein statistics, and the structure is frozen at every temperature. Anharmonicity, the long free paths of sound waves, any electrons' heat and a film's interfaces are left out.", "known_error": "It usually reads low, and it failed its check on changes. For about 35 chalcogenide glasses and films at room temperature, it gave a median of about 0.75 of the measured value, and 0.6 to 1.15 for eight in ten. Most bulk selenides read about 0.7, as did Ge₂Sb₂Te₅, the best-measured film, while one laboratory's films and two Te-rich glasses mostly read high. It followed the changes among bulk Ge–Ga–Se glasses, but among like tellurides it did worse than assuming none. Other temperatures are unchecked, and many such glasses soften or crystallise below 600 K.", "numerical_tests": "In tests on about ten chalcogenide cells, another k-point moved the value at 300 K by up to 4%, and the recommended 500 eV by about 1% at most. Leaving out the Born charges' forces lowered it by 2 to 6%. VASP's force constants, with our own sum, gave 7% more in one cell. Twice the atoms moved GeSe₂'s by −1 ± 3%.", "at_300_k_w_per_m_k": 0.143, "its_standard_error_over_the_cells": 0.002, "by_cell_at_300_k_w_per_m_k": {"1": 0.146, "2": 0.141, "3": 0.148, "4": 0.145, "5": 0.138, "6": 0.139}, "thermal_diffusivity_at_300_k_mm2_per_s": 0.11, "by_temperature_w_per_m_k": {"100 K": 0.129, "150 K": 0.137, "200 K": 0.14, "250 K": 0.142, "300 K": 0.143, "400 K": 0.144, "500 K": 0.145, "600 K": 0.145}}, "minimum_thermal_conductivity": {"method": "Cahill and Pohl's formula, for comparison, with the speeds of sound from Voigt's averages of VASP's r²SCAN+rVV10 elastic constants. For those a learned potential proposed how the ions follow a strain.", "known_error": "It reads high. For about 35 chalcogenides, the value at 300 K was a median 1.3 times the measured one, and 1.1 to 2.1 for eight in ten. Such cells' Young's moduli average about 14% under the measured ones, so the speeds are probably a little low.", "longitudinal_and_transverse_speeds_km_per_s": [2.26, 1.23], "at_300_k_w_per_m_k": 0.27, "at_high_temperature_w_per_m_k": 0.27}, "thermodynamics": {"method": "Our harmonic sums over the same r²SCAN+rVV10 modes of our DFT code, at constant volume.", "known_error": "They weren't checked against measurements. They leave out anharmonicity, expansion, the glass transition and the configurational entropy.", "heat_capacity_j_per_g_k": {"100 K": 0.213, "150 K": 0.255, "200 K": 0.275, "250 K": 0.286, "300 K": 0.293, "400 K": 0.3, "500 K": 0.303, "600 K": 0.305}, "vibrational_entropy_at_300_k_j_per_k_and_mole_of_atoms": 41.0, "zero_point_energy_mev_per_atom": 27.1}, "vibrations": {"method": "Our sums over the same harmonic r²SCAN+rVV10 modes and Allen–Feldman diffusivities of our DFT code, with the cells pooled. A participation ratio is 1 where all atoms share a mode's energy equally.", "known_error": "They weren't checked against measurements. In four cells of various glasses, VASP's wavenumbers agreed within about 5 cm⁻¹ (root mean square). So small a cell describes the lowest band poorly, and overstates a localised mode's participation ratio.", "columns": ["per cent of the modes", "their mean diffusivity in mm²/s", "per cent of the conductivity at 300 K", "their mean participation ratio at Γ", "per cent of the infrared intensity at Γ, by the Born charges of cells 1, 2, 3, 4 and 6"], "by_wavenumber_per_cm": {"0 to 20": [2.6, 0.444, 11.1, 0.34, 0.1], "20 to 40": [8.5, 0.287, 23.3, 0.47, 1.0], "40 to 60": [10.8, 0.204, 21.1, 0.44, 2.0], "60 to 80": [10.7, 0.164, 16.6, 0.44, 2.8], "80 to 100": [10.0, 0.113, 10.7, 0.4, 3.5], "100 to 120": [7.9, 0.079, 5.8, 0.37, 2.9], "120 to 140": [5.3, 0.052, 2.6, 0.28, 2.0], "140 to 160": [2.7, 0.02, 0.5, 0.1, 2.5], "160 to 180": [3.1, 0.013, 0.4, 0.07, 4.4], "180 to 200": [6.0, 0.021, 1.1, 0.15, 6.7], "200 to 220": [5.1, 0.022, 1.0, 0.14, 8.3], "220 to 240": [4.1, 0.015, 0.5, 0.09, 10.7], "240 to 260": [5.5, 0.031, 1.5, 0.13, 18.7], "260 to 280": [7.1, 0.029, 1.7, 0.14, 14.1], "280 to 300": [6.3, 0.028, 1.4, 0.13, 11.7], "300 to 320": [4.2, 0.02, 0.7, 0.09, 7.9], "320 to 340": [0.3, 0.007, 0.0, 0.05, 0.5]}}, "dielectric_response": {"method": "Perturbation theory in r²SCAN+rVV10 by our DFT code, on one shifted k-point, with the ions' part from the harmonic modes at Γ. One soft mode can dominate that part in a cell, so these are medians over cells 1, 2, 3, 4 and 6.", "known_error": "These weren't checked against measurements, and defect levels in a quenched cell's gap can inflate them. In 99 chalcogenide cells the electronic constant was a median 6% above that of a method in VASP, and the static one 9%.", "electronic_dielectric_constant": 6.65, "static_dielectric_constant": 10.7, "mean_born_charges_e": {"Ge": 2.43, "In": 2.77, "Se": -0.98}}, "run_times": ["r²SCAN+rVV10 relaxation, perturbation theory with a field and Allen–Feldman sums in our DFT code, 5 runs (100 atoms): 1,033 to 1,302 s each on 16 vCPUs (AMD EPYC).", "r²SCAN+rVV10 relaxation, perturbation theory and Allen–Feldman sums in our DFT code (100 atoms): 923 s on 16 vCPUs (AMD EPYC)."]}